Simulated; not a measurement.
{"formula": "InTiSe2", "space_group": "R-3m", "property": "plasma frequency and Fermi velocity", "method": {"name": "r²SCAN", "program": "The DFT code and BoltzTraP2 26.3.1", "known_error": "In our tests on 28 metals, its plasma frequencies missed the measured ones by 13% in the median and were mostly too high, most of all in the magnets Fe and FeSn, at 1.7 and 2.6 times the measured."}, "notes": ["BoltzTraP2 interpolated the bands from 595 irreducible k-points. The sums over the Fermi surface are at 300 K, without spin–orbit coupling. The plasma frequency is Drude's, unscreened. All electrons are taken to have one mean free path λ, which isn't calculated. Correlations that make electrons heavier are left out.", "These are the figures of the magnetic order that is given, and can change much with that order."], "caution": "The crystal's structure or ground state is in some doubt; see the notes after the results.", "values": {"plasma_frequency_eV": 4.14, "rms_fermi_velocity_1e5_m_per_s": 5.32, "resistivity_times_mean_free_path_1e-16_ohm_m2": 17.2, "lowest_plasma_frequency_eV": 2.13, "highest_plasma_frequency_eV": 4.84, "resistivity_times_mean_free_path_along_best_axis_1e-16_ohm_m2": 13.2, "resistivity_times_mean_free_path_along_worst_axis_1e-16_ohm_m2": 44.4, "spin_polarisation_of_current_percent": 9}, "structure": {"cell": {"a": 3.523, "c": 27.404}, "sites": [["In", "3a", 0, 0, 0], ["Ti", "3b", 0, 0, 0.5], ["Se", "6c", 0, 0, 0.1106]], "relaxed_in": "r²SCAN", "starting_structure": "a calculated one from the Alexandria database"}, "ground_state": {"method": "r²SCAN", "program": "dft", "energy_above_hull_meV_per_atom": 47, "magnetic_order": "ferromagnetic", "kind_of_order_is_decided_in_this_method": false}, "notes_on_the_results": {"notes": ["The plasma frequency is 4.84 eV in the ab plane and 2.13 along c, with a root mean square of 4.14.", "The resistivity times λ is 13.2 × 10⁻¹⁶ Ω m² in the ab plane and 44.4 along c, with a harmonic mean of 17.2.", "The mean plasma frequency is 3.05 eV for the majority spin and 2.80 eV for the minority spin, which add in squares. In these sums the two spins have 0.34 and 0.23 states per eV and atom, with root-mean-square velocities of 5.04 and 5.71 × 10⁵ m/s. With one relaxation time, the current's spin polarisation is 9%, in favour of the majority spin.", "The remaining notes are on the crystal's structure and ground state.", "The magnetic order is undecided, since the lowest states are too close to rank with confidence. DFT often gives a metal weak moments that the real one lacks, so this one's may not be real."]}, "run_times": {"this_property": ["r²SCAN single point with band energies, 5 runs (4 atoms, 2,700 k-points, spin-polarised): from 13 s (bands at 88 k-points) to 26 s (bands at 595 k-points) on 16 vCPUs (AMD EPYC), summing to 92 s.", "BoltzTraP2, band interpolation and Boltzmann transport, 3 runs (4 atoms, 10 bands): from 11 s (256 irreducible k-points) to 13 s (595 irreducible k-points) on 4 vCPUs (AMD EPYC), summing to 36 s.", "Together these used 27 vCPU-minutes."]}}